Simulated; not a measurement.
{"formula": "SnSe", "space_group": "Pnma", "property": "point defect", "of": {"defect": "Se vacancy"}, "method": {"name": "DD-RSH-CAM supercell at one k-point, with the atoms held where r²SCAN+rVV10 left them after a search in PBEsol, and corrected for its size", "program": "VASP 6.6.1, with our DFT code for the band gap and the permittivities, our DFT code for the step to the valence-band top, and pydefect 0.10.1 for the correction", "known_error": "Seven anion vacancies' levels were 0.2 eV from measured ones on average. Any check of this hybrid's levels against measurement, here or in the notes, used r²SCAN's step from the supercell's highest filled level to the valence-band top. None was repeated with the hybrid's own step, which is used here. That step is calculated in our DFT code, and is taken to be the same in VASP."}, "notes": ["Charges from +2 to 0 were calculated, in a supercell of 48 atoms whose images lie 10.0 Å apart. There, at one mean-value k-point, away from Γ, VASP relaxed seven defect structures with PBEsol, and then, with r²SCAN+rVV10, the best at each charge that the defect held. A relaxation stops, often at its first step in the second functional, once it is predicted to gain under 4 meV more in the first or 8 meV in the second, and that gain is counted. One that runs out of steps may have up to 50 meV left. The size correction (after Kumagai and Oba) uses a static permittivity of 26 to 37 by axis."], "caution": "Some of these results are doubtful; see the notes after them.", "structure": {"cell": {"a": 11.528, "b": 4.121, "c": 4.577}, "sites": [["Sn", "4c", 0.1179, 0.25, 0.1162], ["Se", "4c", 0.3536, 0.25, 0.0145]], "relaxed_in": "r²SCAN+rVV10", "starting_structure": "a calculated one from the Open Quantum Materials Database"}, "values": {"host_band_gap_eV": 0.97, "stable_charges": [2, 0], "further_charges_may_be_stable": true, "transition_levels": [{"charges": "+2/0", "above_valence_band_eV": 0.6, "below_conduction_band_eV": 0.37}]}, "ground_state": {"method": "r²SCAN+rVV10", "program": "our DFT code", "energy_above_hull_meV_per_atom": 0, "magnetic_order": "none"}, "notes_on_the_results": {"notes": ["VASP then ran DD-RSH-CAM on three of the defect's structures and on the perfect cell, with the atoms held. Those are the states that were stable in r²SCAN or might become so, and the hybrid hasn't tested any other charge. The valence-band top is the perfect cell's highest level, moved by DD-RSH-CAM's own step from its k-point to the true top, and the gap of 1.0 eV is DD-RSH-CAM's by our DFT code. These values leave out spin–orbit coupling, which narrows the ground state's gap by 0.03 eV. The step from the perfect cell's highest filled level to the valence-band top is 0.13 eV, by two DD-RSH-CAM runs in our DFT code on r²SCAN+rVV10's structures: the perfect supercell at its one k-point, and the crystal's own cell on a k-mesh. Having only one k-point shifts that level, usually downwards through the exact exchange, and counting the step from it cancels that error. DD-RSH-CAM's share of exact exchange falls from 100% at short range to 7% at long range, which is the inverse of the crystal's electronic permittivity, and is half way between at 0.4 Å.", "As the Fermi level rises through the gap, the defect's charge goes from +2 to 0. (+2/0) lies 0.60 eV above the valence-band top and 0.37 eV below the conduction-band bottom. It takes more than one electron at once (negative U), and there the charge +1 lies 0.17 eV higher. No negative state was found to be stable in the gap.", "Counting from the valence-band top, the study from r²SCAN+rVV10's energies, in HSE06's gap of 1.0 eV, has (+2/0) at 0.57 eV. That puts (+2/0) 0.47 eV below HSE06's conduction-band bottom.", "At a charge of +2, its 3 nearest Sn (at first 2.77 Å away) move by 0.4 to 0.6 Å outwards. At a charge of 0, its 3 nearest Sn (at first 2.77 Å away) move about 0.35 Å inwards.", "No run was made at a negative charge, since the search stops where PBEsol shows no level of the defect's own for more electrons, so such a state isn't ruled out.", "The study in r²SCAN has these doubts, which the hybrid hasn't tested. With the Fermi level at the conduction-band bottom, Sn on Se's site and a distant vacancy of Sn together cost 0.5 eV less, so there this vacancy may turn into such a pair.", "The remaining notes are on the crystal's structure and ground state.", "The crystal's relaxation began in space group Pmc2_1 with 8 atoms in the primitive cell, and ended within 0.03 Å of the higher symmetry of space group Pnma.", "At its size, the gap in r²SCAN+rVV10 is typically 20 to 40% too narrow, by our tests, and can be under half the real one."]}, "run_times": {"this_property": ["Our DFT code, r²SCAN DFPT permittivity and Born charges with their ground state (8 atoms, 100 k-points, 440-point k-mesh for the density and further k-points of its own for the field's response): 76 s on 16 vCPUs (AMD EPYC).", "Our DFT code, RPA@r²SCAN dielectric matrix at one q-point with its ground state (8 atoms, 4 k-points, 907 empty bands, 150 eV screening cutoff): 15 s on 16 vCPUs (AMD EPYC).", "Our DFT code, DD-RSH-CAM single point (8 atoms, 72 k-points): 73 s on 16 vCPUs (Intel Xeon).", "Our DFT code, DD-RSH-CAM's screened stand-in single point with band energies (8 atoms, 72 k-points, bands at 5 k-points): 3.0 min on 16 vCPUs (Intel Xeon).", "Our DFT code, r²SCAN single point, 2 runs (8 atoms): 8 s (48 k-points) and 13 s (192 k-points) on 4 vCPUs (AMD EPYC).", "Our DFT code, r²SCAN single point with band energies, 3 runs (8 atoms, 48 k-points): from 11 s (bands at 27 k-points) to 17 s (bands at 50 k-points) on 4 vCPUs (AMD EPYC), summing to 45 s.", "Our DFT code, HSE06 single point with band energies (8 atoms, 72 k-points, bands at 5 k-points): 94 s on 16 vCPUs (AMD EPYC).", "Our DFT code, r²SCAN single point with band energies (8 atoms, 96 k-points, bands at 4 k-points): 16 s on 4 vCPUs (Intel Xeon).", "Our DFT code, r²SCAN DFPT Γ-point phonons, permittivity and Born charges with their ground state (8 atoms, 100 k-points, 440-point k-mesh for the density and further k-points of its own for the field's response): 2.2 min on 16 vCPUs (AMD EPYC).", "pydefect, finite-size charge corrections, 8 runs: 2 to 8 s each on 4 vCPUs, summing to 34 s.", "Our DFT code, DD-RSH-CAM single point of the perfect supercell for the step to the valence-band top (48 atoms, 1 k-point): 15 s on 16 vCPUs (Intel Xeon).", "Our DFT code, DD-RSH-CAM single point with band edges for the step to the valence-band top (8 atoms, 108 k-points): 13 s on 16 vCPUs (Intel Xeon).", "Its runs, timed or not, include those on the perfect crystal, and the semilocal search for the defect's structures."]}}